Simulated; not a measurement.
{"formula": "SrY2O4", "space_group": "Pnma", "property": "point defect", "of": {"defect": "O vacancy", "site": ["O", "4c", 0.4853, 0.25, 0.2839]}, "method": {"name": "DD-RSH-CAM supercell at one k-point, with the atoms relaxed from where r²SCAN left them after a search in PBEsol, and corrected for its size, with r²SCAN's changes of energy in a larger supercell of 168 atoms", "program": "VASP 6.6.1, with our DFT code for the band gap and the permittivities, and pydefect 0.10.1 for the correction", "known_error": "Seven anion vacancies' levels were 0.2 eV from measured ones on average; those tests had no larger supercell and no relaxation in the hybrid."}, "notes": ["An element's sites are numbered in the order in which the structure lists them.", "In our tests on nine oxides of Zn, Cd or main-group metals, DD-RSH-CAM's gap was always wider than the measured one, by 0.7 eV on average. So this gap may be too wide, and levels may lie nearer one edge or both than is given.", "The remaining notes are on the crystal's structure and ground state.", "The gap in r²SCAN is typically 20 to 30% too narrow, by our tests."], "caution": "Some of these results are doubtful; see the notes after them.", "structure": {"cell": {"a": 10.072, "b": 3.409, "c": 11.92}, "sites": [["Sr", "4c", 0.2472, 0.25, 0.1496], ["Y", "4c", 0.0769, 0.25, 0.3879], ["Y", "4c", 0.0771, 0.25, 0.8895], ["O", "4c", 0.075, 0.25, 0.5773], ["O", "4c", 0.2886, 0.25, 0.8249], ["O", "4c", 0.3742, 0.25, 0.5199], ["O", "4c", 0.4853, 0.25, 0.2839]], "relaxed_in": "r²SCAN", "starting_structure": "a measured one from the Crystallography Open Database"}, "values": {"host_band_gap_eV": 6.81, "stable_charges": [2, 1, 0], "further_charges_may_be_stable": true, "transition_levels": [{"charges": "+2/+1", "above_valence_band_eV": 3.94, "below_conduction_band_eV": 2.88}, {"charges": "+1/0", "above_valence_band_eV": 5.19, "below_conduction_band_eV": 1.63}], "capture_of_a_carrier": {"charge_before": 1, "captures": "hole", "zero_phonon_line_eV": 3.94, "relaxation_energy_eV": 1.09, "mean_phonon_energy_meV": 49, "huang_rhys_factor": 22.2, "classical_barrier_to_nonradiative_capture_eV": 1.85, "emission_peak_if_radiative_eV": 2.84, "emission_width_at_300_K_eV": 0.64}}, "ground_state": {"method": "r²SCAN", "program": "our DFT code", "energy_above_hull_meV_per_atom": 0, "magnetic_order": "none"}, "notes_on_the_results": {"notes": ["Charges from +2 to 0 were calculated, in a supercell of 84 atoms whose images lie 10.1 Å apart. There, at one mean-value k-point, away from Γ, VASP relaxed 17 defect structures with PBEsol, and then, with r²SCAN, the best at each charge that the defect held. A relaxation stops, often at its first step in the second functional, once it is predicted to gain under 4 meV more in the first or 8 meV in the second, and that gain is counted. One that runs out of steps may have up to 50 meV left. The size correction (after Kumagai and Oba) uses a static permittivity of 17 to 22 by axis. Each of three sites of O had its own search through the charges. The numbers here are for the site O4, on which the defect costs least in r²SCAN, to within 0.1 eV, in mid-gap. Of the four sites that O has, only three were calculated.", "VASP then relaxed the perfect cell and three of the defect's structures in DD-RSH-CAM, on the same lattice. The perfect cell's atoms moved by up to 0.06 Å, which gained 0.20 eV, and the defect's structures were given the same moves beforehand. The valence-band top is the perfect cell's highest level, moved by r²SCAN's step from its k-point to the true top. The gap of 6.81 eV is DD-RSH-CAM's by our DFT code on r²SCAN's structure, plus the 0.08 eV by which relaxing widened it at the cell's k-point. DD-RSH-CAM's share of exact exchange falls from 100% at short range to 26% at long range, which is the inverse of the crystal's electronic permittivity, and is half way between at 0.3 Å.", "With r²SCAN, VASP also relaxed the states that are stable or nearly so in a larger supercell, of 168 atoms whose images lie 14.4 Å apart, and corrected them likewise. That changed their energies by −0.04 eV at +2, −0.02 eV at +1 and 0.00 eV at 0. DD-RSH-CAM wasn't run in that cell, and its energies at those charges are given the same changes.", "As the Fermi level rises through the gap, the defect's charge goes from +2 to +1, then 0. (+2/+1) lies 3.94 eV above the valence-band top and 2.88 eV below the conduction-band bottom. (+1/0) lies 5.19 eV above the valence-band top and 1.63 eV below the conduction-band bottom. No negative state was found to be stable in the gap.", "Counting from the valence-band top, the study from r²SCAN's energies, in HSE06's gap of 5.3 eV, has (+2/+1) at 3.01 eV; (+1/0) at 4.29 eV. That puts (+2/+1) 2.29 eV and (+1/0) 1.02 eV below HSE06's conduction-band bottom.", "At a charge of +2, its 3 nearest Y (at first 2.21 to 2.24 Å away) move about 0.25 Å outwards. At a charge of +1, with one unpaired electron and 66% of the atoms' spin on three Y, its 3 nearest Y (at first 2.21 to 2.24 Å away) move about 0.15 Å outwards. At a charge of 0, its 3 nearest Y (at first 2.21 to 2.24 Å away) move about 0.05 Å outwards.", "The defect's own relaxation in DD-RSH-CAM gained 0.06 eV at +2, 0.05 eV at +1 and 0.05 eV at 0.", "At a charge of +1 the defect can capture a hole from the valence-band top, which frees 3.94 eV. The atoms then move, by 3.1 amu^½ Å in mass-weighted distance, and give 1.09 eV to phonons, so the emission peaks at 2.84 eV. Of that relaxation, 0.37 eV is the correction for the cell's size, mostly for the ions' polarisation beyond it. The motion and its forces are only those within the cell. By the forces that set off that motion, the phonons' mean energy is 49 meV, and so the Huang–Rhys factor is 22. That makes the band 0.55 eV wide at half its height in the cold, and 0.64 eV at 300 K. The two states' parabolas cross 1.8 eV up, which is the classical barrier to capture without light. Any error in DD-RSH-CAM's gap passes into these energies. Stiff modes rule the phonons' mean energy, so the Huang–Rhys factor is a lower bound. This hybrid's light wasn't checked against measurement.", "No run was made at a negative charge, since the search stops where PBEsol shows no level of the defect's own for more electrons, so such a state isn't ruled out.", "The levels on the other sites are only for information, and are from r²SCAN's energies in the first supercell, counted from HSE06's valence-band top. On O1 it costs 0.03 eV more in mid-gap, and has (+2/+1) at 3.00 eV; (+1/0) at 4.17 eV. On O2 it costs 0.68 eV more in mid-gap, and has (+2/+1) at 2.40 eV; (+1/0) at 3.85 eV. Another site is within 0.1 eV of the cheapest somewhere in the gap, and its donor level may differ from the reported site's by over 0.25 eV, so the real crystal may have both sites' levels."]}, "run_times": {"this_property": ["Our DFT code, r²SCAN DFPT permittivity and Born charges with their ground state (28 atoms, 24 k-points, further k-points of its own for the field's response): 60 s on 4 vCPUs (Intel Xeon Platinum 8488C).", "Our DFT code, RPA@r²SCAN dielectric matrix at one q-point with its ground state (28 atoms, 3 k-points, 1,708 empty bands, 150 eV screening cutoff): 45 s on 16 vCPUs (AMD EPYC).", "Our DFT code, DD-RSH-CAM single point (28 atoms, 12 k-points): 2.2 min on 16 vCPUs (AMD EPYC).", "Our DFT code, DD-RSH-CAM's screened stand-in single point with band energies (28 atoms, 12 k-points, bands at 5 k-points): 1.7 min on 16 vCPUs (AMD EPYC 9R45).", "Our DFT code, r²SCAN single point (28 atoms, 24 k-points): 5 s on 16 vCPUs (AMD EPYC).", "Our DFT code, HSE06 single point with band energies (28 atoms, 12 k-points, bands at 5 k-points): 2.6 min on 16 vCPUs (AMD EPYC).", "Our DFT code, r²SCAN single point with band energies (28 atoms, 48 k-points, bands at 4 k-points): 25 s on 4 vCPUs (Intel Xeon 6975P-C).", "Our DFT code, r²SCAN DFPT Γ-point phonons, permittivity and Born charges with their ground state (28 atoms, 24 k-points, further k-points of its own for the field's response): 80 s on 16 vCPUs (AMD EPYC).", "pydefect, finite-size charge corrections, 23 runs: 2 to 3 s each on 4 vCPUs, summing to 53 s.", "Its runs, timed or not, include those on the perfect crystal, and the semilocal search for the defect's structures."]}}